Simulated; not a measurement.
{"series": "elimination from an adsorbed fragment, as the cover of the other sites changes (reaction: SnH₂* → Sn* + H₂(g); crystal: Si; face: (001)-2×1; bridging the two atoms of one dimer (Si and Si))", "what_changes": "the cover of the other sites", "about": "These values are gathered from the members' own records, and the series may have further members that aren't given here. A pair of members is compared in the methods that have both. The methods disagree on it if two put it in opposite orders, each by more than any stated margin, and it's otherwise too close to tell if one is within that margin. Signs are counted likewise. A percentage is null where the mean size is within the margin. Agreement between methods doesn't show that they're right.", "quantities": [{"quantity": "the reaction energy, in eV", "methods_and_checks": ["Plane-wave PAW DFT on slabs in the DFT code, with no zero-point terms. A learned potential proposed the structures, r²SCAN+rVV10 converged them, and any other method is a single point on those. This sort of step hasn't been checked against measurements. Where 17 of our saddles' energies from the gas were set against experiments, mostly for small molecules on silicon and metals, r²SCAN+rVV10 was off by 0.38 eV on average (70% of their mean size), and too low in 16. On the same structures the error was 0.30 eV (55%) in rev-vdW-DF2, 0.28 eV (51%) in RPBE. RPBE has no dispersion term, so can put a state that dispersion binds, as it does a large adsorbed molecule, far too high. The methods' agreement is therefore also counted without it."], "members": [{"member": "H", "r²SCAN+rVV10": 0.34, "HSE06-D3(BJ)": 0.34, "rev-vdW-DF2": 0.09, "RPBE": -0.01}, {"member": "none", "r²SCAN+rVV10": 0.18, "HSE06-D3(BJ)": 0.22, "rev-vdW-DF2": -0.07, "RPBE": -0.17}], "agreement": {"margin": 0.03, "all methods but RPBE": {"on_each_member's_sign": {"agree": 1, "disagree": 1}, "on_each_pair's_order": {"agree": 1, "disagree": 0}}, "all methods": {"on_each_member's_sign": {"agree": 0, "disagree": 1, "too_close_to_tell": 1}, "on_each_pair's_order": {"agree": 1, "disagree": 0}}, "HSE06-D3(BJ) against r²SCAN+rVV10": {"on_each_member's_sign": {"agree": 2, "disagree": 0}, "on_each_pair's_order": {"agree": 1, "disagree": 0}, "mean_difference": 0.02, "mean_absolute_difference_as_percent_of_the_mean_size": 7.7, "mean_absolute_difference_in_changes_between_members_as_percent_of_their_mean_size": 25.0}, "rev-vdW-DF2 against r²SCAN+rVV10": {"on_each_member's_sign": {"agree": 1, "disagree": 1}, "on_each_pair's_order": {"agree": 1, "disagree": 0}, "mean_difference": -0.25, "mean_absolute_difference_as_percent_of_the_mean_size": 96.2, "mean_absolute_difference_in_changes_between_members_as_percent_of_their_mean_size": 0.0}, "RPBE against r²SCAN+rVV10": {"on_each_member's_sign": {"agree": 0, "disagree": 1, "too_close_to_tell": 1}, "on_each_pair's_order": {"agree": 1, "disagree": 0}, "mean_difference": -0.35, "mean_absolute_difference_as_percent_of_the_mean_size": 134.6, "mean_absolute_difference_in_changes_between_members_as_percent_of_their_mean_size": 0.0}}}]}